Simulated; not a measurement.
{"formula": "Rh2Pt3Cu", "space_group": "P4/mmm", "property": "magnetic ground state among collinear orders", "method": {"name": "r²SCAN", "program": "dft", "known_error": "On metals with no moment on V to Ni or in an f shell in our tests, it told rightly whether a magnet has a net moment or is an antiferromagnet in 4 of 7, gave moments to 7 of 18 that have no magnetic order, and made weak magnets' moments several times too large. Its competing phases and elements may have used any of our builds. Put on one zero, their energies agreed within 0.13 meV per atom in nine of ten, but about one magnetic run in fifty ended in another state."}, "notes": ["The moments are spins alone, and a site's is that within a sphere whose radius is about 0.4 of its atom's shortest bond.", "A label such as Pt2 counts that element's sites, in the structure's order.", "The values with spin–orbit coupling rest on a further run, with no atom moved and the spins started along c. All the others leave it out.", "The magnetic orders were compared without spin–orbit coupling, which is strong on Rh, and can change which is lowest.", "r²SCAN can give a metal moments that are too large, or that the real one lacks, and can choose the wrong order."], "caution": "Some of these results are doubtful; see the notes after them.", "structure": {"cell": {"a": 2.737, "c": 11.382}, "sites": [["Rh", "2g", 0, 0, 0.17], ["Pt", "1c", 0.5, 0.5, 0], ["Pt", "2h", 0.5, 0.5, 0.3405], ["Cu", "1b", 0, 0, 0.5]], "relaxed_in": "r²SCAN", "starting_structure": "a calculated one from the Alexandria database"}, "values": {"magnetic_order": "antiferromagnetic", "kind_of_order_is_decided_in_this_method": true, "net_moment_μB_per_formula_unit": 0.0, "site_moments_μB": {"Rh": [0.63, -0.63], "Pt2": [0.21, -0.21]}, "with_spin_orbit": {"sizes_of_spin_moments_μB": {"Rh": 0.71, "Pt": {"from": 0.0, "to": 0.23}}}, "without_it_on_the_same_k_points": {"sizes_of_spin_moments_μB": {"Rh": 0.82, "Pt": {"from": 0.0, "to": 0.27}}}, "list_of_orders": [{"order": "the ground state's order (spins opposed in all of the Rh–Rh pairs at 3.82 Å)", "energy_meV_per_magnetic_atom": -13.7}, {"order": "parallel spins (0.4 μB on Pt)", "energy_meV_per_magnetic_atom": -5.7}, {"order": "no moments", "energy_meV_per_magnetic_atom": 0}]}, "ground_state": {"method": "r²SCAN", "program": "dft", "energy_above_hull_meV_per_atom": 28}, "notes_on_the_results": {"notes": ["By their coarse meshes of k-points, the list's energies can be several meV off.", "Spins are parallel out to 2.74 Å, and opposed in 1/5 of the Rh–Rh pairs at 3.87 Å and in all at 4.74 Å. The spins form alternating (001) layers, 3.9 to 7.5 Å apart.", "This is the lowest state found from 31 collinear starts. The list's distances and energies, per Rh, are from rougher runs with fewer k-points, on the structure relaxed from parallel spins. With the two compared states relaxed and with the full k-points, this state lies 11.6 meV per Rh below the state without moments."]}}